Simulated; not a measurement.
{"material": "Ru(0001) on SiO₂(110) (rutile structure)", "family": "metal films on oxides and halides", "design": {"metal": "Ru(0001)", "substrate": "r-SiO2(110)"}, "interface": "Ru(0001) on SiO₂(110) (rutile structure)", "metal_structure": "hcp", "model": "A clean film on a clean face, at 0 K. It is strained to a common cell with at least six of its atoms to a layer, and never to a smaller one or a multiple of that, even where the two lattices match, so it usually meets the face at many different sites. The work of adhesion is the work to part them, or twice the metal's surface energy if that is less. The contact angle follows from it by the Young–Dupré equation.", "method": "r²SCAN+rVV10 with PAW at 450 eV, in the DFT code. The learned potential PET-MAD searched for the face's reconstruction and the film's placing, and DFT relaxed the lowest that it found, with the ceramic's lower half held and the film's outer layers rigid. There is no dipole correction. The ceramic's surface energy is the mean for slabs of six and of seven layers, which give 1.68 and 1.69 J/m², by r²SCAN+rVV10, with its own PAW datasets and a smooth cutoff centred on 540 eV. Those two had every atom free, 0.05 eV of smearing and a dipole correction. Each material's crystal, the ceramic's surface energy, the metal's and an insulator's band edges were calculated once beforehand, and aren't among this design's timed runs. The crystals and edges are from the DFT code, and a surface energy whose method isn't given above is from the DFT code.", "check_against_measurements": {"summary": "The work of adhesion was compared with published wetting, mostly read at second hand (Harding 1970, Ogino 1973, Li 1992, Gladkikh 2015, and others). Nearly all is of liquid drops, whose works were divided by 0.78, the median ratio of the liquids' measured tensions to the calculated surface energies. On 46 pairs, changes were 0.73 J/m² off, against 0.84 for predicting none, but changes of substrate alone were no better than predicting none, and Fe, Co and Ni on silica came out about 1 J/m² too low. So the least change is supported only for a change of metal. A single contact angle, fitted to all pairs, does better, at 0.60. Pairs that reacted in the laboratory were left out, though some are allowed here, such as Ti on MgO. The angle was not scored, and the height and the barrier are unchecked. Three pairs that were found later, on Y₂O₃ and BaTiO₃, were missed by 0.4 to 0.6 J/m², and leave those figures nearly as they are. Only 16 of the listed crystals were compared, so the rest are unchecked, as are films of Sb, Bi and compounds.", "properties": {"work of adhesion": {"bar": "missed, with an error in a change of 0.73 J/m² where at most 0.45 was allowed, and 73% of signs right where 80% were needed", "least_change_taken_as_resolved": "0.8 J/m²"}}, "failed": {"a work of adhesion's change between two substrates": "an error in a change of 0.68 J/m², against a bar of 0.45 and 0.60 for predicting no change"}}, "caution": "Some of these results are doubtful; see the notes after them.", "work_of_adhesion_J_per_m2": 1.33, "work_to_part_J_per_m2": 1.33, "work_to_part_before_sides_relax_J_per_m2": 2.45, "work_to_part_by_PET_MAD_J_per_m2": 0.49, "given_back_as_sides_relax_J_per_m2": {"film": 0.08, "ceramic": 1.04}, "contact_angle_degrees": 126, "metal_surface_energy_J_per_m2": 3.24, "ceramic_surface_energy_mean_of_both_faces_J_per_m2": 1.68, "first_layer_above_highest_ceramic_atom_angstrom": 1.98, "first_layer_to_nearest_ceramic_atom": {"Ru–O": {"least_angstrom": 2.13, "mean_angstrom": 2.68, "film_atoms": 15, "film_atoms_near_the_least": 7, "near_means_within_angstrom": 0.35}, "Ru–Si": {"least_angstrom": 2.41, "mean_angstrom": 3.33, "film_atoms": 15, "film_atoms_near_the_least": 1, "near_means_within_angstrom": 0.35}}, "in_the_top_angstrom_of_a_cell_of_the_bare_face": "1 O and 1 Si", "area_angstrom2": 94.5, "film_principal_strains": [0.0564, -0.0521], "angle_as_laid_between_film_shortest_in_plane_bond_and_face_shortest_repeat_degrees": 17.5, "k_mesh": [3, 2, 1], "electron_barrier_with_HSE06_edges_eV": 3.69, "ceramic_HSE06_gap_on_its_mesh_eV": 7.74, "barrier_range_over_the_middle_atoms_eV": 3.4, "barrier_definition": "The bulk's HSE06 conduction edge, lined up on the electrostatic potential at the slab's middle atoms, less the slab's r²SCAN+rVV10 Fermi level. The range is the span of those atoms' line-ups. That span is between single sites of a thin, relaxed slab, and isn't the mean's error. In 173 test designs the innermost atoms alone moved the mean by at most about 0.25 eV.", "bulk_HSE06_and_r2SCAN_edges_seconds_on_16_CPUs": 4, "crystals": ["SiO₂ is indexed in P42/mnm, with a = 4.175 Å, c = 2.668 Å, as DFT relaxed it. It started from the Crystallography Open Database's entry 9005796, which PET-MAD relaxed first."], "structure_relaxed_by_PET_MAD": {"cell_angstrom": [[-5.905, 5.336, 0.0], [-5.905, -10.672, 0.0], [0.0, 0.0, 27.787]], "elements": ["O", "O", "O", "O", "O", "O", "Si", "Si", "Si", "Si", "Si", "Si", "O", "O", "O", "O", "O", "O", "O", "O", "O", "O", "O", "O", "Si", "Si", "Si", "Si", "Si", "Si", "O", "O", "O", "O", "O", "O", "O", "O", "O", "O", "O", "O", "Si", "Si", "Si", "Si", "Si", "Si", "O", "O", "O", "O", "O", "O", "O", "O", "O", "O", "O", "O", "Si", "Si", "Si", "Si", "Si", "Si", "O", "O", "O", "O", "O", "O", "O", "O", "O", "O", "O", "O", "Si", "Si", "Si", "Si", "Si", "Si", "O", "O", "O", "O", "O", "O", "O", "O", "O", "O", "O", "O", "Si", "Si", "Si", "Si", "Si", "Si", "O", "O", "O", "O", "O", "O", "Ru", "Ru", "Ru", "Ru", "Ru", "Ru", "Ru", "Ru", "Ru", "Ru", "Ru", "Ru", "Ru", "Ru", "Ru", "Ru", "Ru", "Ru", "Ru", "Ru", "Ru", "Ru", "Ru", "Ru", "Ru", "Ru", "Ru", "Ru", "Ru", "Ru", "Ru", "Ru", "Ru", "Ru", "Ru", "Ru", "Ru", "Ru", "Ru", "Ru", "Ru", "Ru", "Ru", "Ru", "Ru", "Ru", "Ru", "Ru", "Ru", "Ru", "Ru", "Ru", "Ru", "Ru", "Ru", "Ru", "Ru", "Ru", "Ru", "Ru"], "positions_angstrom": [[-2.952, 2.665, 5.5], [-8.857, -5.339, 5.5], [-8.857, -2.671, 5.5], [-2.952, -0.003, 5.5], [-8.857, -0.003, 5.5], [-2.952, -2.671, 5.5], [-8.857, -6.673, 6.499], [-8.857, -4.005, 6.499], [-8.857, -1.337, 6.499], [-2.952, 1.331, 6.499], [-2.952, -4.005, 6.499], [-2.952, -1.337, 6.499], [-4.816, 4.0, 6.539], [-10.72, -4.004, 6.539], [-4.816, -6.672, 6.539], [-4.816, 1.332, 6.539], [-4.816, -4.004, 6.539], [-4.816, -1.336, 6.539], [-6.993, -6.672, 6.538], [-6.993, -4.004, 6.538], [-6.993, -1.336, 6.538], [-6.993, -9.34, 6.538], [-6.993, 1.332, 6.538], [-1.088, -1.336, 6.538], [-5.904, -8.006, 6.781], [-5.904, -5.338, 6.781], [-5.904, -2.67, 6.781], [-5.904, 5.334, 6.781], [-5.904, -0.002, 6.781], [-5.904, 2.666, 6.781], [-2.952, 2.667, 7.809], [-8.857, -5.337, 7.809], [-8.857, -2.669, 7.809], [-2.952, -0.001, 7.809], [-8.857, -0.001, 7.809], [-2.952, -2.669, 7.809], [-5.905, -8.004, 8.478], [-5.905, -5.336, 8.478], [-5.905, -2.668, 8.478], [-5.905, 5.335, 8.478], [-5.905, -0.001, 8.478], [-5.905, 2.667, 8.478], [-5.905, -6.67, 9.617], [-5.905, -4.002, 9.617], [-5.905, -1.334, 9.617], [-5.905, -9.338, 9.617], [-5.905, 1.334, 9.617], [-5.905, 4.002, 9.617], [-7.711, -6.67, 9.617], [-7.711, -4.002, 9.617], [-7.711, -1.334, 9.617], [-1.806, 1.334, 9.617], [-7.711, 1.334, 9.617], [-1.806, -1.334, 9.617], [-10.004, -6.67, 9.617], [-10.004, -4.002, 9.617], [-4.099, -6.67, 9.617], [-4.099, 1.334, 9.617], [-4.099, -4.002, 9.617], [-4.099, -1.334, 9.617], [-2.952, 2.668, 9.617], [-8.857, -5.336, 9.617], [-8.857, -2.668, 9.617], [-2.952, 0.0, 9.617], [-2.952, -5.336, 9.617], [-2.952, -2.668, 9.617], [-5.9, -8.009, 10.794], [-5.909, -5.33, 10.788], [-5.914, -2.668, 10.78], [-5.897, 5.332, 10.781], [-5.909, -0.0, 10.78], [-5.902, 2.671, 10.78], [-2.957, 2.663, 11.467], [-8.862, -5.336, 11.483], [-8.855, -2.666, 11.491], [-2.954, -0.002, 11.46], [-8.856, 0.006, 11.471], [-2.954, -2.664, 11.458], [-8.846, -6.684, 12.674], [-8.855, -3.994, 12.712], [-8.862, -1.315, 12.691], [-2.963, 1.315, 12.668], [-2.944, -3.979, 12.668], [-2.962, -1.333, 12.662], [-4.802, 3.996, 12.724], [-10.698, -4.015, 12.716], [-4.795, -6.654, 12.694], [-4.806, 1.334, 12.683], [-4.798, -3.986, 12.687], [-4.806, -1.337, 12.664], [-7.011, -6.672, 12.679], [-7.011, -3.992, 12.718], [-7.012, -1.328, 12.711], [-7.013, -9.358, 12.688], [-7.009, 1.344, 12.678], [-1.107, -1.329, 12.678], [-5.905, -8.006, 12.521], [-5.902, -5.331, 12.501], [-5.908, -2.663, 12.48], [-5.904, 5.331, 12.481], [-5.91, 0.003, 12.485], [-5.907, 2.67, 12.481], [-2.949, 2.627, 13.746], [-8.822, -5.368, 13.772], [-8.88, -2.634, 13.789], [-3.008, -0.022, 13.749], [-8.836, 0.052, 13.756], [-2.934, -2.641, 13.755], [-9.186, -2.021, 15.979], [-11.222, -0.117, 15.975], [-12.18, -2.464, 15.91], [-12.877, -5.025, 15.971], [-13.687, -7.548, 15.908], [-14.486, -10.12, 15.89], [-12.988, 1.747, 15.999], [-14.197, -0.534, 15.869], [-14.788, -3.109, 15.893], [-15.577, -5.651, 15.878], [-16.366, -8.23, 15.908], [-10.395, -4.293, 15.95], [-16.869, -1.467, 15.976], [-17.605, -3.949, 15.934], [-18.291, -6.435, 15.904], [-9.618, -0.4, 17.994], [-11.553, 1.43, 18.01], [-12.634, -0.983, 17.981], [-13.308, -3.517, 18.005], [-14.107, -6.04, 17.994], [-14.844, -8.551, 17.983], [-13.531, 3.204, 18.025], [-14.585, 0.81, 17.997], [-15.209, -1.713, 17.988], [-16.012, -4.206, 17.96], [-16.795, -6.713, 17.959], [-10.674, -2.78, 17.997], [-11.338, -5.314, 18.035], [-12.156, -7.811, 18.003], [-18.823, -4.972, 17.985], [-9.332, -1.796, 20.159], [-11.3, -0.017, 20.159], [-12.088, -2.507, 20.159], [-12.875, -4.997, 20.159], [-13.662, -7.487, 20.159], [-14.45, -9.977, 20.159], [-13.269, 1.761, 20.159], [-14.056, -0.729, 20.159], [-14.843, -3.219, 20.159], [-15.631, -5.709, 20.159], [-16.418, -8.199, 20.159], [-10.119, -4.286, 20.159], [-16.812, -1.44, 20.159], [-17.599, -3.93, 20.159], [-18.386, -6.42, 20.159], [-9.726, -0.373, 22.287], [-11.694, 1.406, 22.287], [-12.481, -1.084, 22.287], [-13.269, -3.574, 22.287], [-14.056, -6.064, 22.287], [-14.843, -8.554, 22.287], [-13.662, 3.184, 22.287], [-14.45, 0.694, 22.287], [-15.237, -1.796, 22.287], [-16.024, -4.286, 22.287], [-16.812, -6.776, 22.287], [-10.513, -2.863, 22.287], [-11.3, -5.353, 22.287], [-12.088, -7.843, 22.287], [-18.78, -4.997, 22.287]]}, "structure_relaxed_by_DFT": {"cell_angstrom": [[-5.905, 5.336, 0.0], [-5.905, -10.672, 0.0], [0.0, 0.0, 27.787]], "elements": ["O", "O", "O", "O", "O", "O", "Si", "Si", "Si", "Si", "Si", "Si", "O", "O", "O", "O", "O", "O", "O", "O", "O", "O", "O", "O", "Si", "Si", "Si", "Si", "Si", "Si", "O", "O", "O", "O", "O", "O", "O", "O", "O", "O", "O", "O", "Si", "Si", "Si", "Si", "Si", "Si", "O", "O", "O", "O", "O", "O", "O", "O", "O", "O", "O", "O", "Si", "Si", "Si", "Si", "Si", "Si", "O", "O", "O", "O", "O", "O", "O", "O", "O", "O", "O", "O", "Si", "Si", "Si", "Si", "Si", "Si", "O", "O", "O", "O", "O", "O", "O", "O", "O", "O", "O", "O", "Si", "Si", "Si", "Si", "Si", "Si", "O", "O", "O", "O", "O", "O", "Ru", "Ru", "Ru", "Ru", "Ru", "Ru", "Ru", "Ru", "Ru", "Ru", "Ru", "Ru", "Ru", "Ru", "Ru", "Ru", "Ru", "Ru", "Ru", "Ru", "Ru", "Ru", "Ru", "Ru", "Ru", "Ru", "Ru", "Ru", "Ru", "Ru", "Ru", "Ru", "Ru", "Ru", "Ru", "Ru", "Ru", "Ru", "Ru", "Ru", "Ru", "Ru", "Ru", "Ru", "Ru", "Ru", "Ru", "Ru", "Ru", "Ru", "Ru", "Ru", "Ru", "Ru", "Ru", "Ru", "Ru", "Ru", "Ru", "Ru"], "positions_angstrom": [[-2.952, 2.665, 5.5], [-8.857, -5.339, 5.5], [-8.857, -2.671, 5.5], [-2.952, -0.003, 5.5], [-8.857, -0.003, 5.5], [-2.952, -2.671, 5.5], [-8.857, -6.673, 6.499], [-8.857, -4.005, 6.499], [-8.857, -1.337, 6.499], [-2.952, 1.331, 6.499], [-2.952, -4.005, 6.499], [-2.952, -1.337, 6.499], [-4.816, 4.0, 6.539], [-10.72, -4.004, 6.539], [-4.816, -6.672, 6.539], [-4.816, 1.332, 6.539], [-4.816, -4.004, 6.539], [-4.816, -1.336, 6.539], [-6.993, -6.672, 6.538], [-6.993, -4.004, 6.538], [-6.993, -1.336, 6.538], [-6.993, -9.34, 6.538], [-6.993, 1.332, 6.538], [-1.088, -1.336, 6.538], [-5.904, -8.006, 6.781], [-5.904, -5.338, 6.781], [-5.904, -2.67, 6.781], [-5.904, 5.334, 6.781], [-5.904, -0.002, 6.781], [-5.904, 2.666, 6.781], [-2.952, 2.667, 7.809], [-8.857, -5.337, 7.809], [-8.857, -2.669, 7.809], [-2.952, -0.001, 7.809], [-8.857, -0.001, 7.809], [-2.952, -2.669, 7.809], [-5.905, -8.004, 8.478], [-5.905, -5.336, 8.478], [-5.905, -2.668, 8.478], [-5.905, 5.335, 8.478], [-5.905, -0.001, 8.478], [-5.905, 2.667, 8.478], [-5.905, -6.67, 9.617], [-5.905, -4.002, 9.617], [-5.905, -1.334, 9.617], [-5.905, -9.338, 9.617], [-5.905, 1.334, 9.617], [-5.905, 4.002, 9.617], [-7.711, -6.67, 9.617], [-7.711, -4.002, 9.617], [-7.711, -1.334, 9.617], [-1.806, 1.334, 9.617], [-7.711, 1.334, 9.617], [-1.806, -1.334, 9.617], [-10.004, -6.67, 9.617], [-10.004, -4.002, 9.617], [-4.099, -6.67, 9.617], [-4.099, 1.334, 9.617], [-4.099, -4.002, 9.617], [-4.099, -1.334, 9.617], [-2.952, 2.668, 9.617], [-8.857, -5.336, 9.617], [-8.857, -2.668, 9.617], [-2.952, 0.0, 9.617], [-2.952, -5.336, 9.617], [-2.952, -2.668, 9.617], [-5.904, -8.004, 10.699], [-5.909, -5.324, 10.758], [-5.912, -2.676, 10.76], [-5.9, 5.324, 10.755], [-5.907, -0.001, 10.775], [-5.901, 2.676, 10.759], [-2.954, 2.669, 11.44], [-8.864, -5.334, 11.462], [-8.866, -2.668, 11.452], [-2.948, -0.006, 11.426], [-8.868, 0.005, 11.43], [-2.955, -2.668, 11.427], [-8.836, -6.676, 12.648], [-8.896, -3.996, 12.658], [-8.882, -1.318, 12.633], [-2.939, 1.319, 12.62], [-2.94, -3.991, 12.62], [-2.966, -1.34, 12.618], [-4.795, 4.011, 12.675], [-10.697, -4.024, 12.723], [-4.79, -6.628, 12.734], [-4.784, 1.345, 12.627], [-4.795, -4.005, 12.64], [-4.79, -1.362, 12.611], [-7.034, -6.649, 12.712], [-7.028, -4.01, 12.676], [-7.032, -1.348, 12.639], [-7.032, -9.381, 12.717], [-7.025, 1.362, 12.613], [-1.118, -1.327, 12.63], [-5.918, -8.004, 13.289], [-5.914, -5.37, 12.458], [-5.916, -2.677, 12.496], [-5.908, 5.37, 12.45], [-5.907, -0.001, 12.607], [-5.901, 2.676, 12.497], [-2.956, 2.629, 13.709], [-8.875, -5.342, 13.776], [-8.869, -2.633, 13.734], [-3.011, -0.037, 13.704], [-8.8, 0.047, 13.705], [-2.95, -2.658, 13.731], [-9.153, -2.043, 15.799], [-11.12, -0.17, 15.769], [-11.885, -2.648, 15.702], [-12.72, -5.098, 15.76], [-13.515, -7.643, 15.728], [-14.301, -10.199, 15.775], [-12.898, 1.727, 15.745], [-13.75, -0.717, 15.767], [-14.698, -3.186, 15.779], [-15.411, -5.747, 15.755], [-16.207, -8.33, 15.736], [-9.966, -4.526, 15.809], [-16.834, -1.591, 15.757], [-17.444, -4.058, 15.702], [-18.087, -6.492, 15.689], [-9.57, -0.477, 17.819], [-11.51, 1.334, 17.773], [-12.298, -1.153, 17.803], [-13.139, -3.619, 17.818], [-13.897, -6.128, 17.796], [-14.672, -8.636, 17.807], [-13.458, 3.126, 17.809], [-14.237, 0.655, 17.812], [-15.103, -1.808, 17.815], [-15.891, -4.329, 17.786], [-16.656, -6.842, 17.764], [-10.387, -2.975, 17.804], [-11.234, -5.44, 17.803], [-11.971, -7.93, 17.793], [-18.604, -5.072, 17.798], [-9.164, -1.905, 19.924], [-11.132, -0.127, 19.924], [-11.919, -2.617, 19.924], [-12.706, -5.107, 19.924], [-13.494, -7.597, 19.924], [-14.281, -10.087, 19.924], [-13.1, 1.652, 19.924], [-13.888, -0.838, 19.924], [-14.675, -3.328, 19.924], [-15.462, -5.818, 19.924], [-16.25, -8.308, 19.924], [-9.951, -4.395, 19.924], [-16.643, -1.55, 19.924], [-17.43, -4.04, 19.924], [-18.218, -6.53, 19.924], [-9.557, -0.483, 22.052], [-11.526, 1.296, 22.052], [-12.313, -1.194, 22.052], [-13.1, -3.684, 22.052], [-13.888, -6.174, 22.052], [-14.675, -8.664, 22.052], [-13.494, 3.075, 22.052], [-14.281, 0.585, 22.052], [-15.068, -1.905, 22.052], [-15.856, -4.396, 22.052], [-16.643, -6.886, 22.052], [-10.345, -2.973, 22.052], [-11.132, -5.463, 22.052], [-11.919, -7.953, 22.052], [-18.612, -5.107, 22.052]]}, "notes_on_the_results": {"warnings": ["The film lies on a thinner slab than the surface energy is for, and wasn't tried on a thicker one."]}, "run_times": ["search of a film's placings with PET-MAD (168 atoms): 175 s on 16 vCPUs (AMD EPYC).", "r²SCAN+rVV10 relaxation of a slab, 5 runs (60 to 168 atoms): 37 to 1,034 s each on 16 vCPUs (AMD EPYC, Intel Xeon).", "r²SCAN+rVV10 levels of a slab (168 atoms): 102 s on 16 vCPUs (Intel Xeon)."]}